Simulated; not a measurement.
{"formula": "SrZr4(PO4)6", "space_group": "R-3", "property": "core-level shift in X-ray photoemission", "of": {"line": "Sr 3d", "reference": "strontium, in space group 225"}, "method": {"name": "r²SCAN without spin–orbit coupling, with a core electron taken out of one atom in a supercell of 35 atoms, and the valence electrons relaxed (ΔSCF). Our own script subtracts the reference crystal's result", "program": "VASP 6.6.1, with our DFT code and pydefect 0.10.1 for a charged supercell's images", "known_error": "In our tests on 16 lines of oxides with a gap, 11 shifts were 0.4 to 1.5 eV above the measured ones, by 1.1 on average, and the others, which were Ti's and those of the narrow-gap Bi₂O₂Se, were up to 0.8 below them."}, "notes": ["The hole leaves the supercell charged. The screening part includes a correction of +0.90 eV for its periodic images, with the electrons' permittivity of 2.9 that our DFT code gives in r²SCAN.", "Counted from the valence band's top, as the known error's measurements of such crystals are too, a shift tells as much of that top as of the atom's charge. Counted from the Fermi level, as most spectra are, the line would lie higher by up to that top's real distance from the conduction band. The top is r²SCAN's, whose error differs between kinds of state, so a small shift between two crystals with unlike tops may be the functional's.", "A positive shift is a higher binding energy than the reference's. The initial-state part is from the level's depth in the ground state, and the screening part is positive where the hole is screened less well than in the reference. Satellites, vibrations and surfaces are left out.", "The level's depth is from the crystal's own cell, and the screening part from two runs of the supercell with the same settings, with the hole and without. There the hole's atom is a species of its own, and the others may have softer PAW files.", "The reference was calculated at its measured structure.", "The remaining notes are on the crystal's structure and ground state.", "The gap in r²SCAN is typically 20 to 30% too narrow, by our tests."], "structure": {"cell": {"a": 8.738, "c": 23.458}, "sites": [["Sr", "3a", 0, 0, 0], ["Zr", "6c", 0, 0, 0.1496], ["Zr", "6c", 0, 0, 0.3559], ["P", "18f", 0.0083, 0.2907, 0.7476], ["O", "18f", 0.0025, 0.1822, 0.0881], ["O", "18f", 0.0035, 0.8086, 0.1972], ["O", "18f", 0.0568, 0.2201, 0.4029], ["O", "18f", 0.0652, 0.2187, 0.6975]], "relaxed_in": "r²SCAN", "starting_structure": "a calculated one from the Materials Project"}, "values": {"binding_energy_from_the_valence_band_top_eV": 132.33, "binding_energy_shift_eV": -1.87, "initial_state_part_eV": -4.24, "screening_part_eV": 2.36, "counted_from": "the valence band's top", "reference_counted_from": "the Fermi level"}, "ground_state": {"method": "r²SCAN", "program": "our DFT code", "energy_above_hull_meV_per_atom": 0, "magnetic_order": "none"}, "run_times": {"this_property": ["Our DFT code, r²SCAN DFPT permittivity and Born charges with their ground state (35 atoms, 25 k-points, further k-points of its own for the field's response): 26 s on 16 vCPUs (AMD EPYC).", "pydefect, image-charge correction: 3 s on 4 vCPUs (AMD EPYC).", "Its runs, timed or not, include those on its reference."]}}